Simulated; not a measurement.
{"fragment": "MoHCp2", "formula": "MoC10H11", "abbreviations": {"Cp": "cyclopentadienyl, C5H5"}, "face": "hexagonal MoSi₂(10-11)", "about": "Part of a network of reactions for the thermal atomic layer deposition of MoSi2 on itself. The slab was cut from the crystal at rev-vdW-DF2's lattice (a = 4.612, c = 6.600 Å), and is 6.8 Å thick, with its lowest 45% of atoms held and Si outermost. In rev-vdW-DF2 it had the lowest surface energy, by only 0.7%, of 24 endings of 6 low-index faces that aren't polar, each in its smallest cell, at chemical potentials midway between those of the film's equilibria with its two neighbouring solids. In rev-vdW-DF2's tests of this slab with Cl, CO and an adatom, a finer k-mesh than the energies' moved an energy of adsorption by up to 0.02 eV (1.5%), a wider cell (where the site was the same) by 0.02 eV (1.3%), and more held layers by 0.03 eV (2.0%), where the percentages are of those energies' mean size. The solid MoSi2 of a cycle's reactions is the usual form, against which this one's static energy is +0.028 eV an atom in rev-vdW-DF2. The film is taken to be this form of the crystal, though it may grow in another, or be amorphous.", "method": "Plane-wave PAW DFT. rev-vdW-DF2 made the structures and vibrations, from starts that learned potentials proposed, and r²SCAN+rVV10, optB88-vdW and RPBE are single points on those structures. optB88-vdW is close kin to rev-vdW-DF2, so their agreement shows little, and RPBE has no dispersion, so it binds large fragments too weakly. A star marks what is adsorbed. Each fragment is alone in its cell on a clean face, where a film that grows is crowded and rough. Energies are electronic, with no zero-point energy unless they say so. The slab is Mo30Si70, with its lowest 45 atoms held, in a cell of 1.78 nm² by 25 Å, with a dipole correction. Its k-mesh is 2×2 shifted for structures and 2×2 shifted for energies, which are extrapolated from a Gaussian smearing of 0.2 eV. Each energy had a search for lower electronic states. rev-vdW-DF2's also tested for a magnet, and the other methods have spin only where it found one. Free molecules and solids were relaxed in rev-vdW-DF2 too, in cells and meshes of their own, and each method has one cutoff for them and the slab. Atoms count as bonded within 1.22 times the sum of their covalent radii plus 0.1 Å, and hollows of different stacking aren't told apart. Wavenumbers are with the slab held still, so by the reduced mass the stretch of a bond to one of its atoms is too low, by up to about half where that atom is much the lighter.", "search": "The learned potential PET-MAD relaxed 112 starts, which were made by docking it at random sites. It then tried 96 changes to the lowest. Another learned potential relaxed 144 more starts. DFT relaxed 4 of the proposed structures.", "known_errors": ["Against 9 binding energies of H, O and small molecules on Ru, Rh and Ir, derived from measurements, the mean absolute error was 0.33 eV (29% of the mean size) in rev-vdW-DF2, 0.49 (43%) in r²SCAN+rVV10, 0.33 (29%) in optB88-vdW and 0.29 (25%) in RPBE. In rev-vdW-DF2, all of them were too strong. RPBE's error is mostly that of NH₃ and two alkanes, which it binds too weakly or not at all. In rev-vdW-DF2, 7 differences between them of over 0.2 eV (0.61 on average) were 25% off, and 100% had the right sign. So rev-vdW-DF2 missed our pass mark (0.2 eV and 25%, with differences under 50% off and 85% right in sign). Trends between faces are barely tested. No measured case had a halogen, a precursor or a large ligand, or was on Mo or a compound.", "In all 26 whole reactions that were checked against tabulated enthalpies (of metal halides, carbonyls and RuO₄), all four methods put the way from the gaseous precursor to the film too far uphill, by a mean 1.6 to 1.9 eV a molecule (47% to 57% of the mean size). Their spread doesn't show this error, and how it's shared among the steps is unknown.", "A random 75 early fragments were searched again, about three times as hard and from another seed. In rev-vdW-DF2 that found a state over 0.1 eV lower (3% of a mean formation energy) in 6 of them, by at most 0.8 eV. The larger ones among them had had about 50 to 65 starts on PET-MAD, where later ones have 112."], "first_starts_that_became_something_else_on_PET-MAD": {"MoH(Cp)* + (Cp)*": 3, "MoH2(cyclo[CCHCHCHCH])(Cp)*": 3, "MoH(cyclo[CCHCHCHCH])(Cp)* + H*": 2, "MoCp2* + H*": 1}, "formation_energy_eV": {"reaction": "Mo(solid) + 10 CH4(g) → MoHCp2* + 14.5 H2(g)", "rev-vdW-DF2": 9.88, "r²SCAN+rVV10": 10.94, "optB88-vdW": 9.98, "RPBE": 13.18, "range": "3.30 eV, 30% of their mean size (1.06 eV without RPBE)", "signs": "agree"}, "in_rev-vdW-DF2": {"bonded": "Mo to 1 Mo and 4 Si; C to 1 Mo; C to 1 Mo and 1 Si; C to 1 Si; H to 1 Si", "bonds_to_the_slab_Å": {"Mo1–Si(s)": [2.6, 2.62, 2.71, 2.88], "Mo1–Mo(s)": [3.32], "C2–Mo(s)": [2.24], "C4–Si(s)": [2.31], "C4–Mo(s)": [2.47], "C10–Si(s)": [1.92], "H22–Si(s)": [1.65]}, "own_bonds_Å": {"C2–C4": 1.49, "Mo1–C6": 2.49, "C4–C6": 1.51, "Mo1–C8": 2.51, "C6–C8": 1.4, "C2–C10": 1.52, "C8–C10": 1.5, "Mo1–C12": 2.33, "Mo1–C14": 2.34, "C12–C14": 1.43, "Mo1–C16": 2.34, "C14–C16": 1.44, "Mo1–C18": 2.37, "C16–C18": 1.42, "Mo1–C20": 2.35, "C12–C20": 1.43, "C18–C20": 1.42, "Mo1–H22": 1.78}, "bader_charge_e": -1.06, "bader_charges_e": {"Mo1": 0.84, "C2": -0.21, "C4": -0.3, "C6": -0.12, "C8": -0.12, "C10": -0.57, "C12": -0.13, "C14": -0.14, "C16": -0.13, "C18": -0.1, "C20": -0.12}, "work_function_eV": {"clean": 5.08, "with_it": 4.0}, "d_band_centre_of_the_bonded_atoms_when_clean_eV": -0.18, "largest_move_of_a_slab_atom_Å": 0.9, "poses_and_their_eV_above_it_on_the_structures_mesh": [["Mo to 1 Mo and 4 Si; C to 1 Mo; C to 1 Mo and 1 Si; C to 1 Si; H to 1 Si", 0.0], ["Mo to 1 Mo and 4 Si; C to 1 Si (×2)", 0.2], ["Mo to 1 Mo and 4 Si; C to 1 Si (×4); H to 1 Mo", 0.6], ["Mo to 1 Mo and 4 Si; C to 1 Si (×3); H to 1 Mo", 0.62]], "structure_Å": "Mo1 0.00 0.00 1.25; C2 2.82 3.04 0.90; H3 3.55 3.84 1.06; C4 1.40 3.32 1.25; H5 1.24 4.30 1.74; C6 0.93 2.16 2.08; H7 0.19 2.36 2.85; C8 1.97 1.22 2.22; H9 2.09 0.57 3.08; C10 3.21 1.72 1.54; H11 4.00 1.86 2.30; C12 0.38 -1.35 3.11; H13 1.37 -1.70 3.39; C14 -0.54 -2.04 2.27; H15 -0.40 -3.03 1.85; C16 -1.74 -1.25 2.19; H17 -2.64 -1.51 1.62; C18 -1.57 -0.11 3.02; H19 -2.31 0.67 3.18; C20 -0.27 -0.16 3.57; H21 0.16 0.57 4.25; H22 -0.98 1.49 1.32; Mo(s) -1.52 -0.09 -1.70; Si(s) 0.73 1.07 -1.01; Si(s) 0.00 -2.00 -0.59; Si(s) 2.17 -0.89 0.07; Si(s) -1.75 1.86 -0.08; Mo(s) 1.97 3.29 -1.16; Si(s) -0.41 3.97 -0.03; Si(s) 3.97 0.57 0.21"}, "notes_on_the_results": {"doubts": ["It moves an atom of the slab by 0.9 Å, so it doesn't simply lie on the face as that was cut."]}, "run_times": ["a search for a fragment's poses with the learned potential PET-MAD (122 atoms): 2,002 s on 16 vCPUs (Intel Xeon).", "relaxations with a learned potential, and not DFT (122 atoms): 37 s on one shared H100.", "rev-vdW-DF2 relaxation of a slab, 5 runs (100 to 122 atoms): 159 to 443 s each on 16 vCPUs (AMD EPYC, Intel Xeon).", "rev-vdW-DF2 single point on a slab, with a search for lower electronic states, 3 runs (100 to 122 atoms): 22 to 156 s each on 16 vCPUs (AMD EPYC).", "r²SCAN+rVV10 single point on a slab, with a search for lower electronic states, 2 runs (100 to 122 atoms): 117 to 120 s each on 16 vCPUs (AMD EPYC).", "optB88-vdW single point on a slab, with a search for lower electronic states, 2 runs (100 to 122 atoms): 34 to 145 s each on 16 vCPUs (AMD EPYC, Intel Xeon).", "RPBE single point on a slab, with a search for lower electronic states, 2 runs (100 to 122 atoms): 27 to 34 s each on 16 vCPUs (AMD EPYC).", "rev-vdW-DF2 force constants of an adsorbate by finite differences in the DFT code, 4 runs (122 atoms): 634 to 1,727 s each on 16 vCPUs (AMD EPYC, Intel Xeon)."]}